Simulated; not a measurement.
{"property": "binding energies and charge levels of a defect pair", "host": "β-Ga₂O₃", "formula": "Ga2O3", "space_group": "C2/m", "defect": "Ge on a site of Ga next to a vacancy of Ga", "symbol": "Ge_Ga–v_Ga", "method": "The defects' values and the gaps are calculated by DFT, and not measured. The main ones are the hybrid HSE06's, with PBE0's and r²SCAN's beside them where those were obtained. The program is the DFT code, a plane-wave PAW code, at 420 eV, with one mean-value k-point in each supercell. In every functional the cell is held at r²SCAN's lattice, and the host's sites and the distances between them are r²SCAN's. At each charge r²SCAN relaxed many starts in the small cell (sites, bonds made or broken, spins and random moves), and the best of those in the main cell. HSE06 then relaxed the best few at the charges that might be stable, with further starts where a carrier might settle on one atom. PBE0, whose gap is wider, relaxed HSE06's lowest states again. Charged cells have Kumagai and Oba's correction (Phys. Rev. B 89, 195205), by our own code, with the static permittivity. Band edges are the perfect crystal's in the same functional, a hybrid's from a coarse mesh plus r²SCAN's change to a fine one, and they aren't shifted to the measured gap. As a check of the size, r²SCAN's lowest structures were relaxed again in the large cell. There is no spin–orbit coupling, dispersion term or vibrational energy. Each run's spin is collinear and fixed. Open shells with no net spin were tried only on dangling bonds in a covalent crystal, or where some moments had turned over by themselves. Holes on separate anions were mostly tried only with parallel spins, so their net spin is undecided.", "known_error": "Against 60 measured levels of pairs, most of them in Si and none a deep one in an oxide, this method's HSE06 missed by 0.09 eV on average and by at most 0.42, so close levels or spins may be in the wrong order, and 14 of the 60 came out metastable or at or beyond a band's edge. Against 18 measured binding energies HSE06 missed by 0.21 eV on average and by at most 0.74, nearly always binding too strongly. Other functionals' values weren't checked against measurements. Levels in wide-gap oxides and nitrides are probably less sure, since they move with the share of exact exchange. The large cell moved about 95% of r²SCAN's levels and bindings by 0.09 eV or less, though it tends to move a layered host's further. Searching 61 defects again, with three times the random moves, found a lower state in HSE06 for 5 of them, by 0.2 to 0.5 eV, and at 7 of 183 stable charges.", "definitions": "The two parts are nearest neighbours of their kinds of site, and an interstitial lies beside its partner or on an atom beside it. A binding energy is the separate parts' energy less the pair's, so it's positive where they attract. At a fixed charge the parts share it in the cheapest way that their counted states allow, which may leave a hole (h⁺) or an electron (e⁻) to the crystal. At a given Fermi level each has its own stable charge, and electrons come and go at that level. A neutral defect is the lowest of its neutral state and its charged ones with their carriers given to the crystal, at the band's edge or self-trapped. Each charge has the lowest sites, shape and spin that were found for it, so a level may join states on unlike sites. Levels are thermodynamic. Stable charges, structures and unlabelled values are HSE06's. A level at or just beyond an edge is of a localised state, and may lie inside the real gap, above all where HSE06's is too narrow. Another functional's values are for the same charges, from its own valence band, and may lie outside its own gap. They're left out where no such state was obtained in it, or its lowest isn't counted. A state isn't counted if a carrier has over 30% of its weight spread on the far half of the atoms, so shallow, hydrogen-like levels are missing, and such a donor or acceptor shows as charged across the gap. Nor is one in which the host breaks down at an extreme charge, by joining its anions with more holes than the parts bring or by further atoms leaving their sites, though most that have a milder charge's shape do count, as do most pairs with v_O at +2. Such states weren't searched in full. A state's energy is its cell's less the perfect cell's, with its electrons exchanged at the valence band's top and no reservoir for its atoms. Its nearest atoms are in Å from its middle. An atom's moment is the spin in its share of the cell, which can be a neighbour's dangling bond's. A small v is a vacancy.", "notes_with_values_in_HSE06_unless_they_name_another_method": ["Some of these results are doubtful; see the notes after them."], "band_gap_eV": {"HSE06": 4.18, "PBE0": 4.9, "r2SCAN": 3.03}, "binding_energies": {"at_fixed_charge": [{"reaction": "Ge_Ga(+1) + v_Ga(0) → Ge_Ga–v_Ga(+1)", "binding_eV": {"HSE06": 0.01, "PBE0": 0.01, "r2SCAN": 0.2, "r2SCAN_in_the_large_cell": 0.21}}, {"reaction": "Ge_Ga(+1) + v_Ga(-1) → Ge_Ga–v_Ga(0)", "binding_eV": {"HSE06": 0.74, "PBE0": 0.73, "r2SCAN": 0.7, "r2SCAN_in_the_large_cell": 0.7}}, {"reaction": "Ge_Ga(+1) + v_Ga(-3) → Ge_Ga–v_Ga(-2)", "binding_eV": {"HSE06": 1.77, "PBE0": 1.76, "r2SCAN": 1.73, "r2SCAN_in_the_large_cell": 1.76}}], "by_fermi_level_in_HSE06": [{"fermi_level": "the host's own trapped hole's", "reaction": "Ge_Ga(+1) + v_Ga(+2) + 2 e⁻ → Ge_Ga–v_Ga(+1)", "doubt": "Undecided, since in HSE06 it would move by +1.0 eV with the rearranged states that aren't counted.", "binding_eV": {"HSE06": -1.56}}, {"fermi_level": "mid-gap", "reaction": "Ge_Ga(+1) + v_Ga(-2) + e⁻ → Ge_Ga–v_Ga(-2)", "binding_eV": {"HSE06": 1.73}}, {"fermi_level": "the conduction band's bottom", "reaction": "Ge_Ga(+1) + v_Ga(-3) → Ge_Ga–v_Ga(-2)", "binding_eV": {"HSE06": 1.77}}], "between_neutral_defects_in_HSE06": {"binding_eV": {"HSE06": 3.54}, "with_their_carriers_in_the_crystal": ["Ge_Ga(+1)"]}}, "stable_charges_in_HSE06": [1, 0, -2], "charge_transition_levels": [{"transition": "(+1/0)", "above_valence_band_eV": {"HSE06": 0.66, "PBE0": 1.04, "r2SCAN": -0.06, "r2SCAN_in_the_large_cell": -0.05}, "below_conduction_band_in_HSE06_eV": 3.52}, {"transition": "(0/-2)", "above_valence_band_eV": {"HSE06": 1.58, "PBE0": 1.98, "r2SCAN": 0.76, "r2SCAN_in_the_large_cell": 0.76}, "below_conduction_band_in_HSE06_eV": 2.6}], "levels_of_metastable_charges_between": [{"transition": "(0/-1)", "above_valence_band_eV": {"HSE06": 1.62, "PBE0": 2.02, "r2SCAN": 0.79, "r2SCAN_in_the_large_cell": 0.76}, "below_conduction_band_in_HSE06_eV": 2.56}, {"transition": "(-1/-2)", "above_valence_band_eV": {"HSE06": 1.55, "PBE0": 1.94, "r2SCAN": 0.73, "r2SCAN_in_the_large_cell": 0.76}, "below_conduction_band_in_HSE06_eV": 2.63}], "parts_alone": {"Ge_Ga": {"stable_charges_in_HSE06": [1], "charge_transition_levels": []}, "v_Ga": {"stable_charges_in_HSE06": [2, 1, -1, -2, -3], "charge_transition_levels": [{"transition": "(+2/+1)", "above_valence_band_eV": {"HSE06": 0.36, "PBE0": 0.74}, "below_conduction_band_in_HSE06_eV": 3.83}, {"transition": "(+1/-1)", "above_valence_band_eV": {"HSE06": 1.54, "PBE0": 1.92, "r2SCAN": 0.55, "r2SCAN_in_the_large_cell": 0.54}, "below_conduction_band_in_HSE06_eV": 2.64}, {"transition": "(-1/-2)", "above_valence_band_eV": {"HSE06": 2.06, "PBE0": 2.47, "r2SCAN": 1.3, "r2SCAN_in_the_large_cell": 1.28}, "below_conduction_band_in_HSE06_eV": 2.12}, {"transition": "(-2/-3)", "above_valence_band_eV": {"HSE06": 2.13, "PBE0": 2.52, "r2SCAN": 1.25, "r2SCAN_in_the_large_cell": 1.3}, "below_conduction_band_in_HSE06_eV": 2.05}], "levels_of_metastable_charges_between": [{"transition": "(+1/0)", "above_valence_band_eV": {"HSE06": 1.69, "PBE0": 2.08, "r2SCAN": 0.66, "r2SCAN_in_the_large_cell": 0.64}, "below_conduction_band_in_HSE06_eV": 2.49}, {"transition": "(0/-1)", "above_valence_band_eV": {"HSE06": 1.39, "PBE0": 1.76, "r2SCAN": 0.44, "r2SCAN_in_the_large_cell": 0.44}, "below_conduction_band_in_HSE06_eV": 2.8}]}}, "states": [{"method": "HSE06", "charge": 1, "stable_for_fermi_levels_eV": [0.0, 0.66], "net_spin_μB": 3, "structure": "One Ga lies between the sites, with 6 O at 1.89 to 2.07 Å. One Ge lies on a 6-fold site of Ga, with 6 O at 1.86 to 2.03 Å. A 4-fold site of Ga is empty, 1.84 Å from the Ga and 3.49 Å from the Ge. A 4-fold site of Ga is empty, 1.78 Å from the Ga and 3.38 Å from the Ge. The two empty sites are 3.61 Å apart. Those two atoms are 2.89 Å apart. Its largest moments, in μB, are 0.94 on O, 0.94 on O, 0.57 on O and 0.42 on O.", "energy_eV": {"HSE06": 3278.469}, "of_which_Kumagai_Oba_correction_eV": -0.007, "nearest_atoms": ["Ga 0.60 0.28 -0.26", "Ge -1.71 -1.10 0.80", "O 0.92 -1.02 -1.59", "O 1.71 0.40 3.19", "O -1.98 -2.56 1.92", "O 0.83 1.91 -1.41", "O 0.14 -1.06 1.04", "O 0.25 1.89 0.82", "O -2.04 0.34 1.97", "O -0.65 0.41 -3.76", "O -1.46 0.31 -0.45", "O -3.50 -1.13 0.16", "O 2.56 0.41 -0.07", "O -1.49 -2.55 -0.60"], "next_state_found": {"method": "HSE06", "higher_by_eV": {"HSE06": 0.0}, "net_spin_μB": 1, "structure": "One Ga lies between the sites, with 6 O at 1.89 to 2.07 Å. One Ge lies on a 6-fold site of Ga, with 6 O at 1.86 to 2.03 Å. A 4-fold site of Ga is empty, 1.84 Å from the Ga and 3.49 Å from the Ge. A 4-fold site of Ga is empty, 1.78 Å from the Ga and 3.38 Å from the Ge. The two empty sites are 3.61 Å apart. Those two atoms are 2.89 Å apart. Its largest moments, in μB, are -0.94 on O, 0.94 on O, 0.57 on O and 0.42 on O. With opposed moments it may be a broken-symmetry stand-in, in which case the true spin state and the gaps to other spins may differ."}}, {"method": "HSE06", "charge": 0, "stable_for_fermi_levels_eV": [0.66, 1.58], "net_spin_μB": 2, "structure": "One Ge lies between the sites, with 6 O at 1.90 to 1.93 Å. A 4-fold site of Ga is empty, 1.80 Å from the Ge. A 4-fold site of Ga is empty, 1.80 Å from the Ge. The two empty sites are 3.61 Å apart. Its largest moments, in μB, are 0.93 on O and 0.93 on O.", "energy_eV": {"HSE06": 3279.128}, "of_which_Kumagai_Oba_correction_eV": 0, "nearest_atoms": ["Ge 0.00 0.00 0.00", "O -0.32 1.37 1.28", "O 0.32 -1.37 -1.28", "O -0.32 -1.37 1.28", "O 0.32 1.37 -1.27", "O 1.92 0.00 0.20", "O -1.92 0.00 -0.20", "O -1.22 0.01 -3.51", "O 1.22 -0.01 3.51"], "next_state_found": {"method": "HSE06", "higher_by_eV": {"HSE06": 0.14}, "net_spin_μB": 2, "structure": "One Ga lies between the sites, with 6 O at 1.95 to 2.08 Å. One Ge lies on a 6-fold site of Ga, with 6 O at 1.84 to 2.04 Å. A 4-fold site of Ga is empty, 1.81 Å from the Ga and 3.48 Å from the Ge. A 4-fold site of Ga is empty, 1.80 Å from the Ga and 3.36 Å from the Ge. The two empty sites are 3.61 Å apart. Those two atoms are 2.95 Å apart. Its largest moments, in μB, are 0.94 on O and 0.93 on O."}}, {"method": "HSE06", "charge": -1, "stable_for_fermi_levels_eV": null, "net_spin_μB": 1, "structure": "One Ge lies between the sites, with 6 O at 1.84 to 1.95 Å. A 4-fold site of Ga is empty, 1.81 Å from the Ge. A 4-fold site of Ga is empty, 1.82 Å from the Ge. The two empty sites are 3.62 Å apart. Its largest moments, in μB, are 0.86 on O.", "energy_eV": {"HSE06": 3280.747}, "of_which_Kumagai_Oba_correction_eV": 0.298}, {"method": "HSE06", "charge": -2, "stable_for_fermi_levels_eV": [1.58, 4.18], "net_spin_μB": 0, "structure": "One Ge lies between the sites, with 6 O at 1.84 to 1.94 Å. A 4-fold site of Ga is empty, 1.81 Å from the Ge. A 4-fold site of Ga is empty, 1.81 Å from the Ge. The two empty sites are 3.62 Å apart.", "energy_eV": {"HSE06": 3282.297}, "of_which_Kumagai_Oba_correction_eV": 0.829, "nearest_atoms": ["Ge 0.00 0.00 0.00", "O -0.30 -1.39 1.31", "O 0.30 1.39 -1.31", "O -0.30 1.40 1.30", "O 0.30 -1.40 -1.30", "O -1.72 0.00 -0.65", "O 1.72 0.00 0.65", "O -2.83 0.00 2.58", "O 2.83 0.00 -2.58"]}], "search": {"charges_tried": [-4, -3, -2, -1, 0, 1, 2], "r2SCAN_relaxations_in_the_small_cell": 549, "r2SCAN_relaxations_in_the_main_cell": 40, "HSE06_relaxations": 27}, "host_crystal": {"lattice": "relaxed in r²SCAN", "primitive_cell_Å": ["0.0000 3.0389 0.0000", "-1.3883 0.0000 5.6397", "6.1273 -1.5195 0.0024"], "atoms_Å": ["Ga 0.7000 0.0000 1.6630", "Ga 4.0390 1.5195 3.9792", "Ga 3.9246 0.0000 1.0480", "Ga 0.8144 1.5195 4.5941", "O 1.1667 0.0000 3.4363", "O 3.5723 1.5195 2.2059", "O 2.0360 0.0000 0.3591", "O 2.7030 1.5195 5.2830", "O 5.0319 0.0000 4.2674", "O -0.2929 1.5195 1.3748"], "static_permittivity_in_r2SCAN_xx_yy_zz": [10.2, 10.4, 12.2], "supercells": {"small": {"atoms": 80, "nearest_image_Å": 9.5}, "main": {"atoms": 170, "nearest_image_Å": 12.6, "matrix": [[-2, -2, -1], [-4, 1, 0], [1, -1, -2]], "k_point": [0.23, -0.188, -0.083]}, "large": {"atoms": 340, "nearest_image_Å": 16.3}}}, "notes_on_the_results": {"notes_with_values_in_HSE06_unless_they_name_another_method": ["Ge_Ga–v_Ga(+1) has another spin within 0.1 eV, so its spin is undecided.", "Ge_Ga–v_Ga(+1) has more of the host's atoms off their sites than at -2, so its further carriers may be held by the rearranged host as much as by the defect.", "Ge_Ga–v_Ga(+2) has a state in which atoms of the host have joined or left their sites to take the further holes, which isn't counted. It would lie under the less positive charges for a Fermi level below 1.31 eV.", "v_Ga(+2) is metastable: in r²SCAN the same atoms are 1.02 eV lower as another defect, which isn't counted and wasn't itself searched. There: One O lies 0.50 Å from a 4-fold site of Ga, with 2 O at 1.31 to 1.42 Å. A 3-fold site of O is empty, 1.91 Å from the O. Of the host's other atoms, these have drawn together: Ga–O from 3.29 to 2.23 Å. Its largest moments, in μB, are 0.39 on O, 0.32 on O, 0.11 on O and 0.10 on O.", "v_Ga(+2) has another spin within 0.1 eV, so its spin is undecided.", "v_Ga(+2) has more bonds between the host's anions than at -3, so its further holes may be held by the rearranged host as much as by the defect.", "v_Ga(+1) is metastable: in r²SCAN the same atoms are 0.23 eV lower as another defect, which isn't counted and wasn't itself searched. There: One O lies 0.60 Å from a 4-fold site of Ga, with 1 O at 1.26 Å. A 3-fold site of O is empty, 1.71 Å from the O. Its largest moments, in μB, are 1.00 on O, 0.52 on O and 0.28 on O.", "v_Ga(+1) has more bonds between the host's anions than at -3, so its further holes may be held by the rearranged host as much as by the defect.", "v_Ga(-2) has more of the host's atoms off their sites than at -3, so its further carriers may be held by the rearranged host as much as by the defect.", "In r²SCAN, at some Fermi levels, the atoms of v_Ga are lower as another defect of charge +2, which isn't counted. There: One O lies 0.50 Å from a 4-fold site of Ga, with 2 O at 1.31 to 1.42 Å. A 3-fold site of O is empty, 1.91 Å from the O. Of the host's other atoms, these have drawn together: Ga–O from 3.29 to 2.23 Å. Its largest moments, in μB, are 0.39 on O, 0.32 on O, 0.11 on O and 0.10 on O.", "v_Ga(+2) has a state in which atoms of the host have joined or left their sites to take the further holes, which isn't counted. It would lie under the less positive charges for a Fermi level below 1.06 eV. The state that is given lies 0.71 eV above it.", "In HSE06 the host traps a hole by itself, 0.24 eV from the band's edge, so a further one that a defect holds no more than 0.05 eV deeper isn't counted."]}, "run_times": ["search of many r²SCAN relaxations, four at a time, in the small cell, 12 runs (79 to 80 atoms): 895 to 3,541 s each on 16 vCPUs (AMD EPYC).", "r²SCAN relaxation, in the main cell, 41 runs: 52 to 468 s each on 8 vCPUs (AMD EPYC, Intel Xeon).", "HSE06 band edges, in the primitive cell (10 atoms): 16 s on 32 vCPUs (AMD EPYC).", "r²SCAN band edges, in the primitive cell, 2 runs (10 atoms): 4 to 44 s each on 32 vCPUs (AMD EPYC).", "HSE06 relaxation, in the main cell, 28 runs: 6 to 24 s each on one H100.", "r²SCAN relaxation, in the large cell: 58 s on 32 vCPUs (AMD EPYC).", "r²SCAN relaxation, in the large cell, 5 runs: 6 to 14 s each on one H100.", "PBE0 relaxation, in the main cell, 6 runs: 6 to 12 s each on one H100.", "PBE0 band edges, in the primitive cell (10 atoms): 13 s on 32 vCPUs (AMD EPYC)."]}